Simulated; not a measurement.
{"formula": "ZrCl2", "space_group": "R3m", "property": "relaxed structure and ground state", "method": {"name": "rev-vdW-DF2", "program": "VASP 6.6.1", "in_general": "The crystal is relaxed with density functional theory in VASP, a plane-wave PAW code, using rev-vdW-DF2, a nonlocal van der Waals functional, with spin. DFT starts from a learned potential's guess (PET-MAD or PET-OMat) where that lies near the starting structure, and from the starting structure too where the guess goes far. A few collinear magnetic orders are tried wherever a moment survives, and the relaxation keeps the starting symmetry unless such an order lowers it. All this is at 0 K, for perfectly ordered crystals, without zero-point energy, spin–orbit coupling or a Hubbard U. VASP gives the energies, forces and stresses, and our own optimiser moves the atoms and the cell, with the stress corrected for the finite cutoff."}, "structure": {"cell": {"a": 3.384, "c": 19.357}, "sites": [["Zr", "3a", 0, 0, 0], ["Cl", "3a", 0, 0, 0.2447], ["Cl", "3a", 0, 0, 0.422]], "relaxed_in": "rev-vdW-DF2", "starting_structure": "a measured one from the Crystallography Open Database", "before_relaxation": {"space_group": "R3m", "cell": {"a": 3.382, "c": 19.38}, "sites": [["Zr", "3a", 0, 0, 0], ["Cl", "3a", 0, 0, 0.246], ["Cl", "3a", 0, 0, 0.421]]}}, "values": {"volume_Å3_per_atom": 21.33, "density_g_per_cm3": 4.21, "formation_energy_eV_per_atom": -1.884, "band_gap_eV": 0.81, "least_direct_gap_eV": 1.48, "magnetic_order": "none"}, "measured": ["Measured at an unlisted temperature: a = 3.382 Å and c = 19.380 Å (Vestnik Moskovskogo Universiteta, Khimiya 14, 67, 1973; COD 1530902). The relaxed volume is the same. In the measured cell, the relaxed fractional coordinates put every atom within 0.03 Å of its measured place."], "notes_on_the_results": {"notes": ["Relaxed ZrCl₂: space group R3m, 3 atoms in the primitive cell, 21.33 Å³ per atom, 4.21 g/cm³", "Neighbours: Zr has 6 Cl at 2.60 Å and 6 Zr at 3.38 Å [ZrCl₆ trigonal prism]. Cl1 has 3 Zr at 2.60 Å. Cl2 has 3 Zr at 2.60 Å.", "The strongest bonds, judged by their lengths, form layers, and the shortest contact between those is Cl–Cl at 3.60 Å.", "Formation energy: −1.884 eV per atom, from hcp Zr (space group P6_3/mmc) and Cl₂ molecules.", "Magnetism: no moments. No lower state came from starting with parallel or opposed spins.", "Band gap (rev-vdW-DF2): 0.81 eV, indirect, from a point near k = (0.33, 0.34, 0.5) to a point near k = (0.12, 0.13, 0). The least direct gap is 1.48 eV, at the zone-boundary point k = (0, 0, 1.5). Here k is in the reciprocal axes of the conventional cell."]}, "run_times": {"this_calculation": ["VASP, rev-vdW-DF2 single point, 4 runs (light settings): from 11 s (3 atoms, 100 k-points) to 42 s (6 atoms, 50 k-points, spin-polarised) on 16 vCPUs, summing to 82 s.", "The learned potential PET-OMat, finite-difference Hessian to precondition DFT's relaxation, 2 runs (3 atoms): 11 to 12 s each on 4 vCPUs (AMD EPYC).", "VASP, rev-vdW-DF2 relaxation, 2 runs (3 atoms): 51 s (432 k-points, 3 steps) and 94 s (196 k-points, 6 steps) on 16 vCPUs (Intel Xeon).", "VASP, rev-vdW-DF2 single point with band energies (3 atoms, 432 k-points, bands at 257 k-points): 40 s on 16 vCPUs (Intel Xeon).", "Together these used 73 vCPU-minutes."]}}